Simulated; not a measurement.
{"formula": "TbCu4Ag", "space_group": "F-43m", "property": "surface energy and work function", "of": {"face": "(1 0 0)", "terminations": ["half a plane of Cu, with Ag at 0.89 Å beneath it as cut", "half a plane of Cu, with Tb at 0.88 Å beneath it as cut"]}, "method": {"name": "r²SCAN on a slab", "program": "our DFT code", "known_error": "In our r²SCAN tests, work functions were 0.2 eV too low on average and up to 0.7 (37 faces of 16 crystals), and five elements' mean surface energies within 21% of measurement; compounds' are untested."}, "notes": ["The surface stress is rough: in our test on one face of a metal, it went from 0.8 to 1.9 N/m with the mesh and the thickness.", "The cut leaves half of one plane on each side, and a face that ends in a whole plane can have very different values.", "The cut breaks 19.9 Cu–Ag (2.93 Å), 19.9 Tb–Cu (2.94 Å), 15.9 Cu–Cu (2.48 to 2.53 Å) and 8.0 Tb–Ag (3.07 Å) bonds per nm², for the two new faces together.", "The slab's two sides differ, so its energy and stress are their means, and any pair of numbers is in the order of the terminations.", "The slab is bare and stoichiometric. A learned potential (PET-OMat) chose its cut and starting positions, from which r²SCAN relaxed it, with its middle held. A reconstruction may have been missed, and no other thickness was tried.", "The remaining notes are on the crystal's structure and ground state.", "Tb is calculated as trivalent, with its 4f electrons held in the core, so their moment and levels are left out. Its PAW file is pslibrary's, regenerated with an added f projector that was set by agreement with VASP."], "values": {"mean_surface_energy_J_per_m2": 1.53, "work_function_eV": [4.15, 3.62], "mean_tensile_surface_stress_averaged_over_directions_N_per_m": 1.2, "outer_atoms_move_out_from_slab_middle_A": [{"Cu": -0.18}, {"Cu": -0.15}]}, "structure": {"cell": {"a": 7.083}, "sites": [["Tb", "4a", 0, 0, 0], ["Cu", "16e", 0.6238, 0.6238, 0.6238], ["Ag", "4c", 0.25, 0.25, 0.25]], "relaxed_in": "r²SCAN", "starting_structure": "a calculated one from the Materials Project", "slab": {"atoms": 48, "thickness_A": 14.2, "surface_cell": {"a": 5.01, "b": 10.02, "gamma": 90.0}}}, "ground_state": {"method": "r²SCAN", "program": "our DFT code", "energy_above_hull_meV_per_atom": 0, "magnetic_order_without_4f_moments": "none"}, "notes_on_the_results": {"notes": ["Another cut of this face gives 1.51 J/m², as the mean of its two sides.", "Another cut of this face gives 1.5 J/m²."]}, "run_times": {"this_property": ["The learned potential PET-OMat, first guess at the structure, which DFT may not use (6 atoms): 9 s on 4 vCPUs (Intel Xeon).", "The learned potential PET-OMat, screening and relaxations of candidate slabs, 3 runs (at most 112 atoms): from 34 s (1 face) to 2.2 min (7 faces) on 16 vCPUs, summing to 3.5 min.", "Our DFT code, r²SCAN relaxation in a fixed cell, 7 runs (cell with vacuum, 4 steps): from 27 s (24 atoms, 64 k-points) to 2.4 min (48 atoms, 32 k-points) on 16 vCPUs (Intel Xeon), summing to 9.4 min.", "Our DFT code, r²SCAN single point, 9 runs: from 29 s (24 atoms, 121 k-points, cell with vacuum) to 3.1 min (48 atoms, 66 k-points, cell with vacuum) on 16 vCPUs (Intel Xeon), summing to 13 min.", "Our DFT code, r²SCAN single point, 3 runs (6 atoms): from 88 s (2,299 k-points) to 2.8 min (1,936 k-points) on 4 vCPUs (Intel Xeon), summing to 7.0 min.", "Together these used 7.5 vCPU-hours.", "These runs were for 7 cuts of its faces together."]}}